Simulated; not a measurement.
{"title": "B(C₂H₅)₃(g) + NH₂* → NH(B(C₂H₅)₂)* + C₂H₆(g), at a surface Ga atom on otherwise H-covered GaN(0001)", "sort": "exchange with a surface group", "process": "epitaxy on GaN from the vapour, or its doping, pretreatment or contamination", "equation": "B(C₂H₅)₃(g) + NH₂* → NH(B(C₂H₅)₂)* + C₂H₆(g)", "surface": "H-covered GaN(0001): the face that ends in Ga. Three top atoms in four bear H, except at the reacting site. The site is two neighbouring top atoms (Ga and Ga), of which the first bears NH₂ and the second H. The step takes place at the first of those two atoms. In the equation, * marks a group on the surface.", "molecules": ["triethylborane"], "series": [{"series": "exchange with a surface group, as the reaction changes (crystal: GaN; face: (0001); cover of the other sites: H; other atom's group: H; at a surface Ga atom, with one top atom in four uncovered)", "what_changes": "the reaction", "here": "B(C₂H₅)₃(g) + NH₂* → NH(B(C₂H₅)₂)* + C₂H₆(g)"}, {"series": "exchange with a surface group, as the crystal changes (reaction: B(C₂H₅)₃(g) + NH₂* → NH(B(C₂H₅)₂)* + C₂H₆(g); face: (0001); cover of the other sites: H; other atom's group: H)", "what_changes": "the crystal", "here": "GaN, at a surface Ga atom, with one top atom in four uncovered"}], "method": {"slab": "The slab has 8 atomic layers, and was built at the bulk's r²SCAN+rVV10 lattice constants. Its lowest two layers are held, as is the underside's ending of H on three dangling bonds in four and BF₃ on the fourth. The top's reconstruction and cover were chosen, and weren't tested against others. For this record DFT relaxed all but the 45 held atoms of the slab's 128 (Ga₄₈B₃N₄₉H₁₉F₉), in a periodic cell of 11.01 by 11.01 Å at 120° (1.05 nm²) that is 30 Å high.", "dft": "Plane-wave PAW DFT in our DFT code, with a cutoff of 570 eV (around which the plane waves fade out), a 2×2 mesh of k-points shifted from Γ by 0.5 and 0.5 of a step, Gaussian smearing of 0.02 eV and a dipole correction. Each gas is one molecule in a box, at the same cutoff. Structures were converged on r²SCAN+rVV10's own forces, to 0.03 eV/Å unless a doubt says otherwise, by our optimiser, in which a learned potential only chooses the next point. Each energy is then a single point with a search for lower electronic states, magnetic ones included. The values in HSE06-D3(BJ), rev-vdW-DF2, RPBE and ωB97M-V are such single points on r²SCAN+rVV10's structures, and not those methods' own minima or saddles. RPBE has no dispersion term, so can put a state that dispersion binds, as it does a large adsorbed molecule, far too high. The values on a finer k-mesh are single points on the same structures. VASP 6.6.1 repeated r²SCAN+rVV10's single points, with its own PAW datasets and a cutoff of 600 eV.", "search": "Paths were searched with the potential PET-MAD (PET-MAD-S 1.6, learned from r²SCAN without spin), with D3(BJ) added. From 2 choices of reacting atoms it relaxed 112 poses with the bonds half made, tried to climb from 20 of them to saddles, and drove the bonds from 10 other starts, and found 25 paths, repeats included. 3 of the lowest paths were then tried in DFT. The record gives one that runs downhill from the gas if there is one, and otherwise the lowest, preferring those without side reactions. Each saddle has a negative curvature in DFT, and was followed down on both sides. A lower path, or another reaction altogether, may exist. Any barrier between the gas and the path's start wasn't searched for in DFT.", "zero_point_terms": "They are harmonic, from the vibrations of 18 atoms at and around the reacting bonds, with all the others held. Each is for r²SCAN+rVV10's own states, and needn't suit a method whose value is between others. None is given for a value whose free molecule isn't wholly among those atoms.", "warnings": "The optimiser's points go through the program's interface for dynamics, which can warn of a trajectory's energy whenever the search jumps to an unrelated structure. A real change of electronic state at a given structure shows against its single point, and is then listed as a doubt."}, "known_errors": ["This sort of step hasn't been checked against measurements. Where 17 of our saddles' energies from the gas were set against experiments, mostly for small molecules on silicon and metals, r²SCAN+rVV10 was off by 0.38 eV on average (70% of their mean size), and too low in 16. On the same structures the error was 0.30 eV (55%) in rev-vdW-DF2, 0.28 eV (51%) in RPBE.", "In 94 random steps of this kind, a second search with two to four times the tries found a path more than 0.1 eV lower, or one with no barrier, in 6, where barriers averaged 1.0 eV. Six slower ones hadn't ended, and neither search can find a mechanism that wasn't among its routes.", "On our structures, mostly of non-metals, VASP's single points repeated 133 of r²SCAN+rVV10's barriers to 0.008 eV on average (1% of their mean size), and 159 reaction energies to 0.012 eV (1%). A finer k-mesh moved such values by under 0.01 eV on average (under 1%), and by 0.17 eV at most.", "Energies are electronic ones, extrapolated to no smearing, with no zero-point, thermal or entropy terms and no spin–orbit coupling. They hold for this slab and coverage, and the slab's size wasn't varied for this case."], "doubts": ["Some of these results are doubtful; see the notes after them."], "reacting_bonds": {"site_and_mechanism": "the two bonds swap partners", "bonds_to_form": ["B129–N126", "C130–H127"], "bonds_to_break": ["B129–C130", "N126–H127"]}, "outcome": "Two saddles were found on the path.", "values": [{"quantity": "barrier", "definition": "The energy of saddle 2 less that of intermediate 2. It's the path's largest rise from a minimum to a later saddle.", "eV": {"r²SCAN+rVV10": 1.64, "HSE06-D3(BJ)": 1.72, "rev-vdW-DF2": 1.58, "RPBE": 1.6, "ωB97M-V": 1.88, "r²SCAN+rVV10 on a finer k-mesh": 1.64, "r²SCAN+rVV10 in VASP": 1.64}, "agreement": "The slab's 4 methods with dispersion span 0.30 eV, or 18% of r²SCAN+rVV10's value.", "zero_point_term_to_add_eV": {"r²SCAN+rVV10": -0.19}}, {"quantity": "saddle's energy from the gas", "definition": "The energy of saddle 2 less that of the reactants apart. It's negative where the saddle lies below the gas's level.", "eV": {"r²SCAN+rVV10": -0.35, "HSE06-D3(BJ)": -0.44, "rev-vdW-DF2": -0.13, "RPBE": 1.4, "ωB97M-V": -0.25, "r²SCAN+rVV10 on a finer k-mesh": -0.35, "r²SCAN+rVV10 in VASP": -0.36}, "agreement": "The slab's 4 methods with dispersion agree on the sign, and span 0.31 eV, or 89% of r²SCAN+rVV10's value. RPBE, without dispersion, has the opposite sign to r²SCAN+rVV10."}, {"quantity": "reverse barrier", "definition": "The energy of saddle 2 less that of the path's end. It's the largest such rise on the way back from the path's end.", "eV": {"r²SCAN+rVV10": 1.19, "HSE06-D3(BJ)": 1.21, "rev-vdW-DF2": 1.19, "RPBE": 1.44, "ωB97M-V": 1.43, "r²SCAN+rVV10 on a finer k-mesh": 1.19, "r²SCAN+rVV10 in VASP": 1.19}, "agreement": "The slab's 4 methods with dispersion span 0.24 eV, or 20% of r²SCAN+rVV10's value.", "zero_point_term_to_add_eV": {"r²SCAN+rVV10": -0.13}}, {"quantity": "adsorption energy", "definition": "The energy of the path's start less that of the reactants apart. It's negative where the gas binds. In that state N126–B129 formed already, though none of the step's bonds has parted. The value includes a change of the surface's own, in which Ga1–N126 parted. Only places near the reacting sites were searched.", "eV": {"r²SCAN+rVV10": -1.12, "HSE06-D3(BJ)": -1.3, "rev-vdW-DF2": -0.98, "RPBE": 0.32, "ωB97M-V": -1.18, "r²SCAN+rVV10 on a finer k-mesh": -1.12, "r²SCAN+rVV10 in VASP": -1.11}, "agreement": "The slab's 4 methods with dispersion agree on the sign, and span 0.32 eV, or 29% of r²SCAN+rVV10's value. RPBE, without dispersion, has the opposite sign to r²SCAN+rVV10."}, {"quantity": "reaction energy", "definition": "The energy of the products apart less that of the reactants apart. It's negative where the step releases energy. The surface after was relaxed from this path's end, and may not be in its lowest form.", "eV": {"r²SCAN+rVV10": -0.99, "HSE06-D3(BJ)": -1.06, "rev-vdW-DF2": -0.9, "RPBE": -0.38, "ωB97M-V": -1.06, "r²SCAN+rVV10 on a finer k-mesh": -0.99, "r²SCAN+rVV10 in VASP": -0.99}, "agreement": "The slab's 4 methods with dispersion agree on the sign, and span 0.16 eV, or 16% of r²SCAN+rVV10's value. RPBE, without dispersion, has the same sign as r²SCAN+rVV10."}, {"quantity": "reaction energy to the lowest product found", "definition": "The same equation's energy, to the lowest product of a separate search over sites and conformers, which a learned potential proposed and DFT relaxed. No path to that product was calculated. This case's series take this value. In it N126 is bonded to H127, B129 and Ga6; B129 is bonded to N126, C137 and C144.", "eV": {"r²SCAN+rVV10": -1.62, "HSE06-D3(BJ)": -1.7, "rev-vdW-DF2": -1.48, "RPBE": -0.88, "ωB97M-V": -1.69, "r²SCAN+rVV10 on a finer k-mesh": -1.62, "r²SCAN+rVV10 in VASP": -1.61}, "agreement": "The slab's 4 methods with dispersion agree on the sign, and span 0.22 eV, or 14% of r²SCAN+rVV10's value. RPBE, without dispersion, has the same sign as r²SCAN+rVV10."}, {"quantity": "reaction energy before anything leaves", "definition": "The energy of the path's end less that of the reactants apart.", "eV": {"r²SCAN+rVV10": -1.54, "HSE06-D3(BJ)": -1.65, "rev-vdW-DF2": -1.32, "RPBE": -0.04, "ωB97M-V": -1.68, "r²SCAN+rVV10 on a finer k-mesh": -1.54, "r²SCAN+rVV10 in VASP": -1.54}, "agreement": "The slab's 4 methods with dispersion agree on the sign, and span 0.36 eV, or 23% of r²SCAN+rVV10's value. RPBE, without dispersion, has the same sign as r²SCAN+rVV10."}, {"quantity": "desorption energy of what leaves", "definition": "The energy of the products apart less that of the path's end. It includes the surface's relaxation afterwards, and no barrier to it was searched for.", "eV": {"r²SCAN+rVV10": 0.55, "HSE06-D3(BJ)": 0.59, "rev-vdW-DF2": 0.42, "RPBE": -0.34, "ωB97M-V": 0.62, "r²SCAN+rVV10 on a finer k-mesh": 0.55, "r²SCAN+rVV10 in VASP": 0.55}, "agreement": "The slab's 4 methods with dispersion agree on the sign, and span 0.20 eV, or 36% of r²SCAN+rVV10's value. RPBE, without dispersion, has the opposite sign to r²SCAN+rVV10.", "zero_point_term_to_add_eV": {"r²SCAN+rVV10": -0.05}}], "rate_constants": {"about": "log₁₀ of rates in s⁻¹ over one saddle at one site, by harmonic transition-state theory. Each takes its method's energies, and r²SCAN+rVV10's quantum vibrations of the atoms that the zero-point terms cover, with those under 50 cm⁻¹ raised to that. The spread is that of the methods with dispersion. It isn't the whole error, since tunnelling, other paths, anharmonic motion and the other atoms' entropy are left out. None is given where a barrier is too low for the theory, or from a molecule that the method binds by under 3kT. They haven't been checked against measurements, and aren't rates of growth or etching.", "tables": [{"of": "From intermediate 2 over saddle 2.", "rates": [{"celsius": 700, "log10_per_second": {"r²SCAN+rVV10": 6.1, "HSE06-D3(BJ)": 5.6, "rev-vdW-DF2": 6.4, "RPBE": null, "ωB97M-V": 4.8}, "spread_in_decades": 1.6}, {"celsius": 900, "log10_per_second": {"r²SCAN+rVV10": 7.4, "HSE06-D3(BJ)": 7.1, "rev-vdW-DF2": 7.7, "RPBE": null, "ωB97M-V": 6.4}, "spread_in_decades": 1.3}, {"celsius": 1100, "log10_per_second": {"r²SCAN+rVV10": 8.4, "HSE06-D3(BJ)": 8.1, "rev-vdW-DF2": 8.6, "RPBE": null, "ωB97M-V": 7.5}, "spread_in_decades": 1.1}]}, {"of": "Backwards from the path's end over saddle 2. The molecule can desorb instead, so this doesn't rank gases by how readily they react.", "rates": [{"celsius": 700, "log10_per_second": {"r²SCAN+rVV10": 6.6, "HSE06-D3(BJ)": 6.5, "rev-vdW-DF2": 6.6, "RPBE": null, "ωB97M-V": 5.4}, "spread_in_decades": 1.2}, {"celsius": 900, "log10_per_second": {"r²SCAN+rVV10": 7.6, "HSE06-D3(BJ)": 7.5, "rev-vdW-DF2": 7.6, "RPBE": null, "ωB97M-V": 6.6}, "spread_in_decades": 1.0}, {"celsius": 1100, "log10_per_second": {"r²SCAN+rVV10": 8.3, "HSE06-D3(BJ)": 8.2, "rev-vdW-DF2": 8.3, "RPBE": null, "ωB97M-V": 7.4}, "spread_in_decades": 0.9}]}]}, "notes": ["Where two minima follow each other on the path, the saddle between them wasn't located. They can differ in conformation or in bonding."], "states": {"about": "All of these are r²SCAN+rVV10's, unless a key names another method. An atom's number is its place in the cell, and a bonded neighbour is any atom within about 1.3 times the sum of the covalent radii, which at a saddle can be a mere contact. Energies count from the surface before the step, with any arriving gas far away. An imaginary wavenumber is from DFT's curvature along a direction that the optimiser's model gave, so its size is a lower limit. Stiff vibrations are the harmonic ones above 1300 cm⁻¹, of the atoms around the reacting bonds alone. A slab's gap and edges are those of the whole thin slab at its k-points, surface states and underside included, so they aren't the material's own. Those points omit Γ, so they can overstate even the slab's gap, and serve only to compare states. Where a molecule has no bound empty level, its LUMO is a state of its box. The dipole is the whole cell's, and is positive where its positive end is on top.", "in_order": [{"state": "the surface before the step", "is": "a minimum", "lengths_Å": {"N126–H127": 1.02}, "stiff_vibrations_per_cm": [1541, 3432, 3525], "bonded_neighbours_Å": {"N126": "H128 1.02, H127 1.02, Ga6 2.08, Ga1 2.09", "H127": "N126 1.02"}, "bader_charges_e": {"N126": -1.3, "H127": 0.4}, "gap_eV": {"r²SCAN+rVV10": 3.23, "HSE06-D3(BJ)": 4.12}, "band_edges_from_the_vacuum_eV": {"r²SCAN+rVV10": {"highest_filled": -6.6, "lowest_empty": -3.37}, "HSE06-D3(BJ)": {"highest_filled": -7.12, "lowest_empty": -3.0}}, "dipole_e_Å": 0.96}, {"state": "the arriving gas", "is": "a molecule of BC₆H₁₅", "lengths_Å": {"B129–C130": 1.57}, "bonded_neighbours_Å": {"B129": "C144 1.57, C137 1.57, C130 1.57", "C130": "H135 1.09, H136 1.10, C131 1.54, B129 1.57"}, "bader_charges_e": {"B129": 2.05, "C130": -0.62}, "homo_lumo_gap_eV": {"r²SCAN+rVV10": 5.88, "HSE06-D3(BJ)": 6.75}}, {"state": "the path's start", "is": "a minimum", "energy_eV": -1.12, "lengths_Å": {"B129–N126": 1.68, "C130–H127": 3.26, "B129–C130": 1.68, "N126–H127": 1.02}, "bonded_neighbours_Å": {"N126": "H128 1.02, H127 1.02, B129 1.68, Ga6 1.96", "H127": "N126 1.02", "B129": "C137 1.62, C144 1.63, C130 1.68, N126 1.68", "C130": "H136 1.11, H135 1.11, C131 1.53, B129 1.68, Ga1 2.47"}, "bader_charges_e": {"N126": -1.36, "H127": 0.39, "B129": 2.0, "C130": -0.53, "sum over the atoms from the gas": 0.05}, "gap_eV": {"r²SCAN+rVV10": 2.53, "HSE06-D3(BJ)": 3.49}, "dipole_e_Å": 0.64, "other_bonds_since_the_reactants": "Ga1–C130 formed, and Ga1–N126 parted"}, {"state": "saddle 1", "is": "a saddle", "energy_eV": -1.04, "lengths_Å": {"B129–N126": 1.64, "C130–H127": 3.34, "B129–C130": 1.84, "N126–H127": 1.02}, "angles_deg": {"C130–B129–N126": 105, "H127–N126–B129": 107, "B129–C130–H127": 37, "N126–H127–C130": 48}, "imaginary_wavenumber_per_cm": 410, "bonded_neighbours_Å": {"N126": "H128 1.02, H127 1.02, B129 1.64, Ga6 2.00", "H127": "N126 1.02", "B129": "C137 1.61, C144 1.61, C130 1.84, N126 1.64", "C130": "H136 1.09, H135 1.09, C131 1.52, B129 1.84, Ga1 2.22"}, "bader_charges_e": {"N126": -1.39, "H127": 0.39, "B129": 1.97, "C130": -0.64}, "gap_eV": {"r²SCAN+rVV10": 2.85, "HSE06-D3(BJ)": 3.7}, "dipole_e_Å": 0.84, "other_bonds_since_the_reactants": "Ga1–C130 formed, and Ga1–N126 parted"}, {"state": "intermediate 1", "is": "a minimum", "energy_eV": -1.64, "lengths_Å": {"B129–N126": 1.51, "C130–H127": 4.07, "B129–C130": 2.95, "N126–H127": 1.03}, "other_bonds_since_the_reactants": "Ga1–C130 formed, and Ga1–N126 parted"}, {"state": "intermediate 2", "is": "a minimum", "energy_eV": -1.99, "lengths_Å": {"B129–N126": 1.5, "C130–H127": 2.28, "B129–C130": 4.05, "N126–H127": 1.02}, "bonded_neighbours_Å": {"N126": "H127 1.02, H128 1.03, B129 1.50, Ga6 2.10", "H127": "N126 1.02", "B129": "N126 1.50, C137 1.56, C144 1.57", "C130": "H135 1.10, H136 1.10, C131 1.53, Ga1 2.00"}, "bader_charges_e": {"N126": -1.53, "H127": 0.43, "B129": 2.11, "C130": -0.37}, "gap_eV": {"r²SCAN+rVV10": 3.27, "HSE06-D3(BJ)": 4.14}, "dipole_e_Å": 1.38, "other_bonds_since_the_reactants": "Ga1–C130 formed, and Ga1–N126 parted"}, {"state": "saddle 2", "is": "a saddle", "energy_eV": -0.35, "lengths_Å": {"B129–N126": 1.47, "C130–H127": 1.37, "B129–C130": 3.6, "N126–H127": 1.42}, "angles_deg": {"C130–B129–N126": 44, "H127–N126–B129": 107, "B129–C130–H127": 17, "N126–H127–C130": 159}, "imaginary_wavenumber_per_cm": 1398, "bonded_neighbours_Å": {"N126": "H128 1.03, B129 1.47, Ga6 1.98", "H127": "C130 1.37", "B129": "N126 1.47, C137 1.57, C144 1.59", "C130": "H136 1.09, H135 1.09, H127 1.37, C131 1.51, Ga1 2.20"}, "bader_charges_e": {"N126": -1.63, "H127": 0.37, "B129": 2.12, "C130": -0.5}, "gap_eV": {"r²SCAN+rVV10": 2.72, "HSE06-D3(BJ)": 3.56}, "dipole_e_Å": 1.22, "other_bonds_since_the_reactants": "Ga1–C130 formed, and Ga1–N126 parted"}, {"state": "the path's end", "is": "a minimum", "energy_eV": -1.54, "lengths_Å": {"B129–N126": 1.42, "C130–H127": 1.09, "B129–C130": 4.0, "N126–H127": 2.65}, "bonded_neighbours_Å": {"N126": "H128 1.02, B129 1.42, Ga6 1.88", "H127": "C130 1.09", "B129": "N126 1.42, C137 1.58, C144 1.60", "C130": "H127 1.09, H136 1.10, H135 1.10, C131 1.53"}, "bader_charges_e": {"N126": -1.7, "H127": 0.05, "B129": 2.12, "C130": -0.04}, "gap_eV": {"r²SCAN+rVV10": 2.91, "HSE06-D3(BJ)": 3.86}, "dipole_e_Å": 0.98, "other_bonds_since_the_reactants": "Ga1–N126 parted"}, {"state": "the surface after the step", "is": "a minimum", "lengths_Å": {"B129–N126": 1.42}, "bonded_neighbours_Å": {"N126": "H128 1.02, B129 1.42, Ga6 1.87", "B129": "N126 1.42, C137 1.58, C144 1.60"}, "bader_charges_e": {"N126": -1.69, "B129": 2.12}, "gap_eV": {"r²SCAN+rVV10": 2.73, "HSE06-D3(BJ)": 3.68}, "band_edges_from_the_vacuum_eV": {"r²SCAN+rVV10": {"highest_filled": -6.41, "lowest_empty": -3.68}, "HSE06-D3(BJ)": {"highest_filled": -7.03, "lowest_empty": -3.35}}, "dipole_e_Å": 0.77, "other_bonds_since_the_reactants": "Ga1–N126 parted"}, {"state": "the leaving gas", "is": "a molecule of C₂H₆", "lengths_Å": {"C130–H127": 1.09}, "bonded_neighbours_Å": {"H127": "C130 1.09", "C130": "H135 1.09, H127 1.09, H136 1.09, C131 1.52"}, "bader_charges_e": {"H127": -0.02, "C130": 0.06}, "homo_lumo_gap_eV": {"r²SCAN+rVV10": 8.37, "HSE06-D3(BJ)": 8.77}}]}, "structures": {"about": "Positions in Å of the reacting groups and the atoms that hold them, with the vacuum along +z. The slab is periodic in its plane, so two bonded atoms may be printed a cell apart. The minima and saddles are r²SCAN+rVV10's.", "the path's start": "Ga1 3.66 0.01 16.33; Ga6 3.66 3.15 16.44; N126 3.84 3.20 18.40; H127 4.78 3.56 18.55; H128 3.23 3.95 18.73; B129 3.61 1.99 19.53; C130 3.68 0.50 18.75; C131 3.81 -0.73 19.64; H132 4.05 -1.64 19.09; H133 4.61 -0.56 20.37; H134 2.89 -0.91 20.19; H135 2.74 0.45 18.16; H136 4.60 0.61 18.15; C137 2.19 2.35 20.23; C138 1.47 1.24 20.99; H139 0.60 1.62 21.53; H140 1.12 0.46 20.31; H141 2.13 0.77 21.73; H142 2.38 3.18 20.93; H143 1.49 2.77 19.50; C144 4.85 2.06 20.59; C145 5.24 3.45 21.08; H146 5.97 3.41 21.89; H147 5.71 4.06 20.29; H148 4.37 4.01 21.45; H149 4.56 1.46 21.46; H150 5.75 1.56 20.19", "saddle 1": "Ga1 3.66 0.00 16.44; Ga6 3.66 3.14 16.42; N126 3.82 3.23 18.41; H127 4.75 3.64 18.54; H128 3.17 3.97 18.68; B129 3.63 2.07 19.55; C130 3.65 0.49 18.60; C131 3.70 -0.74 19.50; H132 4.55 -1.38 19.25; H133 3.80 -0.46 20.55; H134 2.80 -1.35 19.40; H135 2.68 0.82 18.23; H136 4.60 0.86 18.22; C137 2.21 2.35 20.25; C138 1.55 1.19 21.00; H139 0.64 1.51 21.51; H140 1.27 0.39 20.32; H141 2.21 0.77 21.76; H142 2.37 3.17 20.97; H143 1.48 2.75 19.54; C144 4.89 2.04 20.55; C145 5.27 3.41 21.13; H146 6.06 3.32 21.88; H147 5.65 4.09 20.37; H148 4.42 3.90 21.61; H149 4.64 1.38 21.39; H150 5.78 1.60 20.09", "saddle 2": "Ga1 3.66 -0.02 16.40; Ga6 3.64 3.17 16.44; N126 3.81 3.24 18.41; H127 3.81 1.85 18.73; H128 4.75 3.65 18.46; B129 2.97 3.91 19.41; C130 3.70 0.50 18.53; C131 3.55 -0.45 19.70; H132 3.56 -1.50 19.41; H133 4.36 -0.30 20.41; H134 2.61 -0.26 20.22; H135 2.77 0.88 18.11; H136 4.71 0.69 18.17; C137 1.88 3.11 20.21; C138 2.52 2.70 21.55; H139 1.84 2.10 22.15; H140 3.43 2.10 21.39; H141 2.81 3.57 22.14; H142 1.00 3.73 20.41; H143 1.53 2.21 19.69; C144 3.38 5.35 19.93; C145 3.76 6.39 18.87; H146 4.06 7.36 19.29; H147 4.62 6.04 18.29; H148 2.87 6.61 18.25; H149 2.58 5.76 20.56; H150 4.24 5.21 20.59", "the path's end": "Ga1 3.66 -0.01 16.16; Ga6 3.64 3.19 16.50; N126 3.79 3.67 18.31; H127 4.07 1.12 18.99; H128 4.57 4.32 18.26; B129 3.01 3.99 19.44; C130 3.72 0.10 18.83; C131 3.38 -0.63 20.13; H132 3.02 -1.64 19.93; H133 4.25 -0.69 20.77; H134 2.60 -0.09 20.67; H135 2.80 0.16 18.23; H136 4.53 -0.46 18.32; C137 2.00 3.01 20.16; C138 2.47 2.72 21.60; H139 1.80 2.03 22.11; H140 3.47 2.28 21.60; H141 2.52 3.64 22.19; H142 1.00 3.46 20.20; H143 1.89 2.06 19.62; C144 3.27 5.42 20.11; C145 3.75 6.51 19.16; H146 3.79 7.51 19.60; H147 4.75 6.31 18.76; H148 3.02 6.61 18.32; H149 2.35 5.76 20.60; H150 4.00 5.32 20.92"}, "notes_on_the_results": {"doubts": ["As relaxed, the surface differs from the surface as it was built and described: it has gained 1 Ga–N bond.", "As the surface before the step was relaxed, Ga1–N126 formed, so it may differ from its description.", "The barrier counts from a well 0.86 eV below the whole adsorbed gas, in which a ligand has passed to the surface (Ga1–C130 formed). It isn't that of a direct exchange."]}, "run_times": ["relaxations with the learned potential PET-MAD and D3(BJ) (128 atoms): 127 s on 8 vCPUs (AMD EPYC).", "search for the step's paths with the learned potential PET-MAD and D3(BJ) (150 atoms): 5,137 s on 16 vCPUs (Intel Xeon).", "r²SCAN+rVV10 relaxation in our DFT code, with the learned potential PET-MAD choosing the steps, 8 runs (128 to 150 atoms): 90 to 323 s each on 16 vCPUs (AMD EPYC, Intel Xeon).", "r²SCAN+rVV10 single point in our DFT code, with a search for lower electronic states, 14 runs (128 to 150 atoms): 131 to 477 s each on 16 vCPUs (AMD EPYC, Intel Xeon).", "r²SCAN+rVV10 relaxation of a molecule in our DFT code, with the learned potential PET-MAD choosing the steps, 2 runs (8 to 22 atoms): 49 to 59 s each on 8 vCPUs (AMD EPYC, Intel Xeon).", "r²SCAN+rVV10 single point of a molecule in our DFT code, with a search for lower electronic states, 4 runs (8 to 22 atoms): 31 to 128 s each on 8 vCPUs (AMD EPYC, AMD EPYC 9755, Intel Xeon).", "r²SCAN+rVV10 search for saddles and their ends in our DFT code, with the learned potential PET-MAD choosing the steps (150 atoms): 2,564 s on 16 vCPUs (Intel Xeon).", "search for the lowest product with the learned potential PET-MAD and D3(BJ) (150 atoms): 605 s on 16 vCPUs (AMD EPYC).", "rev-vdW-DF2 single point in our DFT code, with a search for lower electronic states, 2 runs (128 to 142 atoms): 117 s each on 16 vCPUs (AMD EPYC).", "RPBE single point in our DFT code, with a search for lower electronic states, 2 runs (128 to 142 atoms): 81 to 110 s each on 16 vCPUs (AMD EPYC).", "HSE06-D3(BJ) single point in our DFT code, with a search for lower electronic states (142 atoms): 34 s on one H100.", "ωB97M-V single point in our DFT code, with a search for lower electronic states (142 atoms): 96 s on one H100.", "r²SCAN+rVV10 single point in our DFT code, with a search for lower electronic states, 2 runs (128 to 142 atoms): 333 to 503 s each on 32 vCPUs (AMD EPYC, Intel Xeon).", "rev-vdW-DF2 single point of a molecule in our DFT code, with a search for lower electronic states, 2 runs (8 to 22 atoms): 17 to 24 s each on 8 vCPUs (AMD EPYC, AMD EPYC 9755).", "RPBE single point of a molecule in our DFT code, with a search for lower electronic states, 2 runs (8 to 22 atoms): 14 to 23 s each on 8 vCPUs (AMD EPYC, Intel Xeon).", "HSE06-D3(BJ) single point of a molecule in our DFT code, with a search for lower electronic states, 2 runs (8 to 22 atoms): 20 to 42 s each on 8 vCPUs (AMD EPYC, AMD EPYC 9755).", "ωB97M-V single point of a molecule in our DFT code, with a search for lower electronic states, 2 runs (8 to 22 atoms): 61 to 129 s each on 8 vCPUs (AMD EPYC, AMD EPYC 9755).", "HSE06-D3(BJ) single point in our DFT code, with a search for lower electronic states (128 atoms): 25 s on one H200.", "ωB97M-V single point in our DFT code, with a search for lower electronic states (128 atoms): 73 s on one H200.", "rev-vdW-DF2 single points on 6 structures in our DFT code, with a search for lower electronic states (150 atoms): 626 s on 16 vCPUs (AMD EPYC).", "RPBE single points on 6 structures in our DFT code, with a search for lower electronic states (150 atoms): 702 s on 16 vCPUs (AMD EPYC).", "HSE06-D3(BJ) single points on 6 structures in our DFT code, with a search for lower electronic states (150 atoms): 181 s on one H100.", "ωB97M-V single points on 6 structures in our DFT code, with a search for lower electronic states (150 atoms): 487 s on one H100.", "r²SCAN+rVV10 single points on 6 structures in our DFT code, with a search for lower electronic states (150 atoms): 2,845 s on 32 vCPUs (Intel Xeon).", "r²SCAN+rVV10 force constants by finite differences in our DFT code, 7 runs (128 to 150 atoms): 371 to 6,303 s each on 16 vCPUs (AMD EPYC, Intel Xeon).", "r²SCAN+rVV10 force constants by finite differences in our DFT code, 2 runs (8 to 22 atoms): 364 to 631 s each on 8 vCPUs (AMD EPYC, Intel Xeon)."]}